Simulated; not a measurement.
{"formula": "ScAgGa4", "space_group": "Immm", "property": "plasma frequency and Fermi velocity", "method": {"name": "r²SCAN", "program": "The DFT code and BoltzTraP2 26.3.1", "known_error": "In our tests on 28 metals, its plasma frequencies missed the measured ones by 13% in the median and were mostly too high, most of all in the magnets Fe and FeSn, at 1.7 and 2.6 times the measured."}, "notes": ["BoltzTraP2 interpolated the bands from 331 irreducible k-points. The sums over the Fermi surface are at 300 K, without spin–orbit coupling. The plasma frequency is Drude's, unscreened. All electrons are taken to have one mean free path λ, which isn't calculated. Correlations that make electrons heavier are left out."], "structure": {"cell": {"a": 4.185, "b": 6.015, "c": 8.327}, "sites": [["Sc", "2a", 0, 0, 0], ["Ag", "2d", 0.5, 0, 0.5], ["Ga", "8l", 0, 0.2545, 0.3348]], "relaxed_in": "r²SCAN", "starting_structure": "a calculated one from the Alexandria database"}, "values": {"plasma_frequency_eV": 5.76, "rms_fermi_velocity_1e5_m_per_s": 8.16, "resistivity_times_mean_free_path_1e-16_ohm_m2": 13.4, "lowest_plasma_frequency_eV": 4.8, "highest_plasma_frequency_eV": 6.49, "resistivity_times_mean_free_path_along_best_axis_1e-16_ohm_m2": 11.8, "resistivity_times_mean_free_path_along_worst_axis_1e-16_ohm_m2": 17.8}, "ground_state": {"method": "r²SCAN", "program": "dft", "energy_above_hull_meV_per_atom": 84, "magnetic_order": "none"}, "notes_on_the_results": {"notes": ["The plasma frequency is 6.49 eV along c, 5.87 along a and 4.80 along b, with a root mean square of 5.76. On their own k-mesh, these sums have 0.33 states per eV and atom at the Fermi level.", "The resistivity times λ is 11.8 × 10⁻¹⁶ Ω m² along c, 12.1 along a and 17.8 along b, with a harmonic mean of 13.4."]}, "run_times": {"this_property": ["r²SCAN single point with band energies (6 atoms, 576 k-points, bands at 136 k-points): 14 s on 4 vCPUs (AMD EPYC).", "r²SCAN single point with band energies, 2 runs (6 atoms, 576 k-points): 8 s (bands at 331 k-points) and 10 s (bands at 320 k-points) on 16 vCPUs (AMD EPYC).", "BoltzTraP2, band interpolation and Boltzmann transport, 2 runs (6 atoms, 5 bands): 12 s (136 irreducible k-points) and 14 s (331 irreducible k-points) on 4 vCPUs (AMD EPYC).", "Together these used 7.5 vCPU-minutes."]}}